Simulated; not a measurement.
{"formula": "Cs2CaPaS4", "space_group": "P2/m", "property": "refractive index and optical absorption", "method": {"name": "r²SCAN+rVV10 by independent particles, moved to HSE06's gap, without excitons, local fields, phonons or spin–orbit coupling", "program": "dft", "known_error": "We have no test on magnets, and in our tests on 54 other crystals with direct gaps over 1.2 eV, it missed the refractive index measured below the gap by 3% on average."}, "notes": ["Spin–orbit coupling, which is left out, splits a partly filled f shell, and may change the gap and this spectrum markedly.", "The onsets share the error of HSE06's gap. We have no test on such magnets, and in our tests on four magnetic dioxides of actinides HSE06 missed the measured gap by 0.3 eV on average.", "The remaining notes are on the crystal's structure and ground state.", "Few compounds of Pa have been made, so a missing competing phase is likelier than usual.", "A partly filled 5f shell has several states in r²SCAN, and a calculation can end in one that is up to 0.1 eV per atom above the lowest, with another gap and another ranking of the magnetic orders.", "r²SCAN puts the filled 5f levels of protactinium too high and the empty ones too low, so the real gap may be much wider than r²SCAN's.", "With spin–orbit coupling a gap in r²SCAN+rVV10 is usually too narrow, so it needn't be nearer the real one than the gap without.", "r²SCAN+rVV10 can choose the wrong magnetic order, or give one to a crystal that really has none."], "caution": "Some of these results are doubtful; see the notes after them.", "values": {"refractive_index_at_long_wavelengths": 2.08, "electronic_permittivity": 4.32, "refractive_index_at_589_nm": 2.19, "refractive_index_at_589_nm_by_polarisation": {"nearly perpendicular to the ab plane": 2.17, "along b": 2.19, "at 5° from a": 2.22}, "birefringence_at_long_wavelengths": 0.071, "birefringence_at_589_nm": 0.052, "abbe_number": null, "onset_of_direct_absorption_at_1_per_μm_eV": 2.19, "onset_above_band_gap_eV": 0.35, "onset_of_direct_absorption_at_10_per_μm_eV": 4.69, "direct_absorption_at_589_nm_per_μm": 0.41, "efficiency_of_an_ideal_solar_cell_0.5_μm_thick_by_direct_absorption_percent": 14.0}, "structure": {"cell": {"a": 7.148, "b": 4.183, "c": 8.362, "beta": 106.76}, "sites": [["Cs", "1a", 0, 0, 0], ["Cs", "1e", 0.5, 0.5, 0], ["Ca", "1f", 0, 0.5, 0.5], ["Pa", "1g", 0.5, 0, 0.5], ["S", "2m", 0.2426, 0, 0.6834], ["S", "2n", 0.2818, 0.5, 0.3153]], "relaxed_in": "r²SCAN+rVV10", "starting_structure": "a calculated one from the Alexandria database"}, "ground_state": {"method": "r²SCAN+rVV10", "program": "dft", "energy_above_hull_meV_per_atom": 0, "magnetic_order": "antiferromagnetic"}, "notes_on_the_results": {"notes": ["Every transition is moved up by 1.34 eV, which makes the least direct gap 1.85 eV, as in HSE06. That is also its band gap, to within 0.02 eV.", "The transition across r²SCAN+rVV10's least direct gap is forbidden or nearly so: its Kane energy 2|p|²/m is under 0.01 eV. The first transition at that point whose mean Kane energy is 1 eV or more lies 2.81 eV higher.", "Direct absorption that is under 1 per μm, but can still matter in a thick piece, begins at the least direct gap of 1.85 eV.", "Some polarisation reaches 1 per μm at 2.13 eV, and at 2.33 eV all of them do, a spread of 0.20 eV. The first polarisation lies at 45° from c and the last along b, 90° apart.", "Up to 9 eV, the mean ε₂, smoothed by 0.1 eV, has peaks of 0.34 at 2.4 eV and 5.0 at 5.3 eV.", "Light of 589 nm lies above the direct gap, so the index there is the real part of a complex one, which we haven't tested and which can change fast with the wavelength. The mean index doesn't rise from 656 nm to 486, where it is 2.16 and 2.14, so it has no Abbe number.", "Sunlight (AM1.5G) offers 18.5 mA/cm² above the band gap of 1.84 eV, of which a film 500 nm thick on a mirror, with no reflection at its front, absorbs 10.0. With only the radiative loss of a perfect absorber with that gap, a film's efficiency would be 14.0%. That is as uncertain as the absorption near the edge.", "The shift exceeds the gap that it corrects, so the strength of the absorption near the edge is uncertain. Where that absorption is strong, the index is uncertain too, even at long wavelengths. In a magnet one shift for all transitions is crude, and those within an ion's own shell, which colour many such crystals, are missing. With Pa, spin–orbit coupling could lower the edge by anything from almost nothing to about 1.2 eV, and no value from this spectrum is corrected for that. If p, d or f levels of Pa form a band edge, spin–orbit coupling mixes them, which can brighten a weak or forbidden transition, though not one that parity forbids, and can shrink the spread between polarisations. r²SCAN+rVV10 misplaces the f levels of Pa, so the transitions from or to them are unreliable.", "The remaining notes are on the crystal's structure and ground state.", "The ground state's moments on protactinium are the spins alone, without the orbital moments that spin–orbit coupling brings. The real moments on protactinium, and their order, may be quite different, or they may vanish."]}, "run_times": {"this_property": ["HSE06 single point with band energies (16 atoms, 24 k-points, bands at 8 k-points, spin-polarised): 6.5 min on 16 vCPUs (AMD EPYC).", "HSE06 single point with band energies (16 atoms, 24 k-points, bands at 8 k-points, spin-polarised): 6.5 min on 32 vCPUs (Intel Xeon).", "PBEsol+U single point, 3 runs (16 atoms, 6 k-points, spin-polarised): 12 to 46 s each on 4 vCPUs (Intel Xeon), summing to 1.7 min.", "PBEsol+U search for the lowest filling of the orbitals (16 atoms, 6 k-points, spin-polarised, light settings): 94 s on 4 vCPUs (Intel Xeon).", "r²SCAN+rVV10 single point with independent-particle optics, 2 runs (16 atoms, 84 k-points, spin-polarised): 63 s (1 k-point for the optics, 60 empty bands) and 19 min (118 empty bands, k·p interpolation between the k-points) on 16 vCPUs (Intel Xeon).", "Together these used 11 vCPU-hours."]}}